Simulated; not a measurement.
{"formula": "Ba3Sb2O6", "space_group": "P-1", "property": "spin–orbit splittings at the band edges", "method": {"name": "r²SCAN with spin–orbit coupling", "program": "dft", "known_error": "In our tests on 11 semiconductors with no atom heavier than tellurium, r²SCAN's split-off energies were typically 5% under the measured ones (in Carrier and Wei, arXiv:cond-mat/0403409), while its gaps are usually too narrow, and its spin splittings have had only one test against measurement (Sakano et al., arXiv:1205.3005)."}, "notes": ["The bands, and so the gap, were made self-consistent with spin–orbit coupling, with no atom moved.", "The crystal has an inversion, which with time reversal keeps every level twofold, so no band's spins are split.", "Coordinates of k are in the reciprocal axes of the conventional cell.", "The remaining notes are on the crystal's structure and ground state.", "The gap in r²SCAN is typically 20 to 30% too narrow, by our tests."], "values": {"r²SCAN_gap_without_the_coupling_eV": 3.17, "r²SCAN_gap_with_the_coupling_eV": 3.17, "valence_top_at": "zone-boundary point k = (0, 0, 0.5)", "conduction_bottom_at": "near k = (0.29, 0.25, 0.04)", "valence_spin_splitting_meV": 0, "valence_spin_splitting_coefficient_α_eV_Å": 0, "conduction_spin_splitting_meV": 0, "conduction_spin_splitting_coefficient_α_eV_Å": 0}, "structure": {"cell": {"a": 6.166, "b": 9.799, "c": 12.159, "alpha": 105.02, "beta": 90.39, "gamma": 107.98}, "sites": [["Ba", "1a", 0, 0, 0], ["Ba", "2i", 0.1498, 0.2753, 0.7886], ["Ba", "2i", 0.2201, 0.3971, 0.2041], ["Ba", "2i", 0.3893, 0.7895, 0.4392], ["Ba", "2i", 0.4866, 0.966, 0.7996], ["Sb", "2i", 0.0453, 0.0986, 0.3777], ["Sb", "2i", 0.2387, 0.4956, 0.583], ["Sb", "2i", 0.3167, 0.6644, 0.9936], ["O", "2i", 0.0102, 0.5654, 0.3223], ["O", "2i", 0.0276, 0.1108, 0.22], ["O", "2i", 0.0664, 0.7487, 0.012], ["O", "2i", 0.2056, 0.9514, 0.3455], ["O", "2i", 0.2663, 0.0384, 0.6386], ["O", "2i", 0.3776, 0.7082, 0.6556], ["O", "2i", 0.3907, 0.68, 0.1516], ["O", "2i", 0.4353, 0.4184, 0.6584], ["O", "2i", 0.4365, 0.1616, 0.0205]], "relaxed_in": "r²SCAN", "starting_structure": "a measured one from the Crystallography Open Database"}, "ground_state": {"method": "r²SCAN", "program": "dft", "energy_above_hull_meV_per_atom": 0, "magnetic_order": "none"}, "notes_on_the_results": {"notes": ["Without the coupling, neither edge is a threefold level that lies clear of the other bands, so no split-off energy is given."]}, "run_times": {"this_property": ["r²SCAN+SOC single point with band energies (33 atoms, 18 k-points, with a search for the band edges over many further k-points): 42 s on 16 vCPUs (AMD EPYC)."]}}